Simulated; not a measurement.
{"formula": "CuF", "space_group": "F-43m", "property": "the formation energy and the cohesive energy", "method": {"name": "the RPA on formation and cohesion, starting from the crystal as relaxed in r²SCAN", "program": "VASP 6.6.1", "as_run": ["VASP calculated the energy by the RPA, with exact exchange, on r²SCAN's orbitals, for the structure that r²SCAN relaxed, and moved no atom."], "by_quantity": ["formation energy, cohesive energy: RPA"], "in_general": "Exact exchange plus correlation in the random-phase approximation (RPA), on r²SCAN's orbitals, for the relaxed crystal, its elements and most free atoms, without vibrations. It takes metals and magnets. In our tests it missed 41 measured formation enthalpies by 0.05 eV per atom on average, and r²SCAN by 0.07. Twelve light insulators' cohesive energies were 0.1 to 0.4 eV per atom below the measurements in Goldzak et al. (2022). VASP gives the exchange and correlation energies. In a second check, our DFT code repeats them for the crystal and most elements, but no free atom. Our own scripts combine and extrapolate runs with several cutoffs, k-meshes, boxes and frozen cores.", "caveats": ["In our tests the RPA bound most nonmagnetic oxides and fluorides too weakly, usually by under 0.1 eV per atom, and at worst by about 0.2.", "The error is judged from the changes with the k-mesh and from tests against a second program. The cohesive energy's error also has an allowance for the free atoms, which is largest, and partly a guess, for an open d shell. Both errors leave out the RPA's own error.", "The RPA's orbitals, r²SCAN's and not PBEsol's, were chosen here partly because they matched measured energies and volumes slightly better, in tests that may have included this crystal.", "This zinc-blende CuF rests on an early report, and its existence is doubted."]}, "notes": ["VASP calculated the energy by the RPA, with exact exchange, on r²SCAN's orbitals, for the structure that r²SCAN relaxed, and moved no atom.", "The error is judged from the changes with the k-mesh and from tests against a second program. The cohesive energy's error also has an allowance for the free atoms, which is largest, and partly a guess, for an open d shell. Both errors leave out the RPA's own error. Between two forms of one formula the elements cancel, which usually leaves an error of 0.01 to 0.025 eV per atom. The calculations went as far as 216 k-points for CuF."], "values": {"formation_energy_by_the_RPA_in_eV_per_atom": -0.95, "cohesive_energy_by_the_RPA_in_eV_per_atom": 2.94}, "structure": {"cell": {"a": 4.78}, "sites": [["Cu", "4a", 0, 0, 0], ["F", "4c", 0.25, 0.25, 0.25]], "relaxed_in": "r²SCAN", "starting_structure": "a calculated one from the Materials Project"}, "notes_on_the_results": {"notes": ["Formation energy by the RPA: −0.95 ± 0.03 eV per atom, from fcc Cu (space group Fm-3m) and F₂ molecules, whose energies were found beforehand. Solid Cu is as r²SCAN+rVV10 relaxed it.", "r²SCAN itself gives a formation energy of −0.930 eV per atom. In our tests the RPA bound most nonmagnetic oxides and fluorides too weakly, usually by under 0.1 eV per atom, and at worst by about 0.2.", "Cohesive energy by the RPA: 2.94 ± 0.07 eV per atom, from free atoms, without zero-point motion. For comparison, it gives 3.26 for fcc Cu and 0.72 for F₂ molecules, in eV per atom.", "r²SCAN itself gives a cohesive energy of 3.32 eV per atom."], "on_the_method": {"uncertainty_of_the_calculation": {"formation energy": "0.03 eV per atom", "cohesive energy": "0.07 eV per atom"}}}, "run_times": {"this_calculation": ["Choice of k-meshes: 1 s on 4 vCPUs (Intel Xeon).", "VASP, r²SCAN ground state (2 atoms, 18×18×18 k-mesh): 35 s on 16 vCPUs (AMD EPYC).", "VASP, RPA@r²SCAN total energy with its ground state (2 atoms, 32 k-points, 540 eV cutoff, all bands, 360 eV response cutoff): 1.9 min on 16 vCPUs (Intel Xeon).", "VASP, RPA@r²SCAN total energy at reduced cutoffs with its ground state, 3 runs (2 atoms, 400 eV cutoff, bands to 220 eV, 150 eV response cutoff): from 42 s (32 k-points) to 3.6 min (6×6×6 k-mesh) on 16 vCPUs (AMD EPYC), summing to 5.9 min.", "Together these used 2.2 vCPU-hours."]}}